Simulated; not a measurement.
{"formula": "Ca2IrSi", "space_group": "R3m", "property": "Bader charges", "method": {"name": "r²SCAN+rVV10, with Bader's analysis of the density", "program": "our DFT code", "known_error": "In our tests on over 100 crystals, our DFT code's and VASP's mean charges of an element differed by 0.01 e in the median, and by about 0.3 e at most, in perchlorates, where our DFT code's match a calculation with all the electrons."}, "notes": ["A Bader charge is not an oxidation state: in a salt it's usually smaller, and in an alloy it also counts how the atoms share the space.", "Our own script averages the atoms' charges, and gives any maximum of the density on a bond between two like atoms of a non-metal or metalloid to those atoms.", "Electrons between the atoms, as in an electride, count as an atom's unless the density has a maximum there.", "The values leave out spin–orbit coupling."], "values": {"mean_charges_e": {"Ca": 1.05, "Ir": -2.69, "Si": 0.6}, "mean_basin_volumes_Å3": {"Ca": 26.6, "Ir": 38.9, "Si": 17.8}}, "structure": {"cell": {"a": 4.072, "c": 22.945}, "sites": [["Ca", "3a", 0, 0, 0], ["Ca", "3a", 0, 0, 0.1734], ["Ir", "3a", 0, 0, 0.4198], ["Si", "3a", 0, 0, 0.7534]], "relaxed_in": "r²SCAN+rVV10", "starting_structure": "a calculated one from the Alexandria database"}, "ground_state": {"method": "r²SCAN+rVV10", "program": "our DFT code", "energy_above_hull_meV_per_atom": 61, "magnetic_order": "none"}, "run_times": {"this_property": ["Our DFT code, r²SCAN+rVV10 single point with Bader charges (4 atoms, 2,048 k-points): 43 s on 4 vCPUs (AMD EPYC)."]}}